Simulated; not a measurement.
{"formula": "Bi6ZnO8(SO4)2", "space_group": "C2", "property": "electric field gradients and quadrupole couplings", "method": {"name": "r²SCAN", "program": "dft", "known_error": "In our tests on 74 crystals, 83 quadrupole couplings of various elements lay typically 10% from the measured ones, and within 25% four times in five, though small ones can be far off."}, "notes": ["The gradients are for atoms at rest. Vzz is the tensor's principal value of largest size. A coupling is the size of eQVzz/h, for the isotope's tabulated quadrupole moment Q (Stone, IAEA, INDC(NDS)-0833, 2021, and for Bi arXiv:2503.19488). A site's number counts its element's sites in the structure's order. The gradients are calculated with harder PAW data than usual, which can change the gradients at elements other than Bi by about a tenth.", "Spin–orbit coupling is left out, which can move the gradients at and beside Bi. In our tests it moved some heavy elements' by next to nothing, and Bi's in Bi₂Se₃ by over half.", "The remaining notes are on the crystal's structure and ground state.", "With spin–orbit coupling a gap in r²SCAN is usually too narrow, so it needn't be nearer the real one than the gap without."], "caution": "Some of these results are doubtful; see the notes after them.", "structure": {"cell": {"a": 15.268, "b": 5.613, "c": 11.163, "beta": 130.96}, "sites": [["Bi", "4c", 0.0208, 0, 0.6933], ["Bi", "4c", 0.1546, 0.5049, 0.6464], ["Bi", "4c", 0.16, 0.5799, 0.9946], ["Zn", "2a", 0, 0.0087, 0], ["S", "4c", 0.1507, 0.4595, 0.2906], ["O", "2b", 0, 0.2734, 0.5], ["O", "2b", 0, 0.7549, 0.5], ["O", "4c", 0.0696, 0.4878, 0.3207], ["O", "4c", 0.0909, 0.9307, 0.9482], ["O", "4c", 0.1167, 0.2433, 0.1903], ["O", "4c", 0.1381, 0.6706, 0.199], ["O", "4c", 0.163, 0.7319, 0.8139], ["O", "4c", 0.1727, 0.2353, 0.8168], ["O", "4c", 0.2288, 0.9341, 0.5624]], "relaxed_in": "r²SCAN", "starting_structure": "a guess, made by putting other elements into another crystal's structure, and relaxing or resizing it with learned potentials"}, "values": {"sites": {"Bi1": {"Vzz_1e21_V_per_m2": -34.8, "asymmetry": 0.2, "Vzz_axis": "at 45° to its shortest bond (to O)", "isotope": "209Bi", "quadrupole_coupling_size_MHz": 356, "highest_NQR_line_MHz": 59.0}, "Bi2": {"Vzz_1e21_V_per_m2": -33.9, "asymmetry": 0.64, "Vzz_axis": "at 58° to its shortest bond (to O)", "isotope": "209Bi", "quadrupole_coupling_size_MHz": 346, "highest_NQR_line_MHz": 55.7}, "Bi3": {"Vzz_1e21_V_per_m2": -58.1, "asymmetry": 0.42, "Vzz_axis": "at 36° to its shortest bond (to O)", "isotope": "209Bi", "quadrupole_coupling_size_MHz": 593, "highest_NQR_line_MHz": 97.4}, "Zn": {"Vzz_1e21_V_per_m2": -16.0, "asymmetry": 0.05, "isotope": "67Zn", "quadrupole_coupling_size_MHz": 47.3, "highest_NQR_line_MHz": 14.2}, "S": {"Vzz_1e21_V_per_m2": -1.93, "asymmetry": 0.74, "isotope": "33S", "quadrupole_coupling_size_MHz": 3.25, "highest_NQR_line_MHz": 1.76}, "O1": {"Vzz_1e21_V_per_m2": -3.41, "asymmetry": 0.89, "isotope": "17O", "quadrupole_coupling_size_MHz": 2.11, "highest_NQR_line_MHz": 0.568}, "O2": {"Vzz_1e21_V_per_m2": -1.97, "asymmetry": 0.63, "isotope": "17O", "quadrupole_coupling_size_MHz": 1.22, "highest_NQR_line_MHz": 0.343}, "O3": {"Vzz_1e21_V_per_m2": 12.9, "asymmetry": 0.03, "isotope": "17O", "quadrupole_coupling_size_MHz": 8.02, "highest_NQR_line_MHz": 2.4}, "O4": {"Vzz_1e21_V_per_m2": -5.53, "asymmetry": 0.75, "isotope": "17O", "quadrupole_coupling_size_MHz": 3.43, "highest_NQR_line_MHz": 0.945}, "O5": {"Vzz_1e21_V_per_m2": 14.1, "asymmetry": 0.06, "isotope": "17O", "quadrupole_coupling_size_MHz": 8.75, "highest_NQR_line_MHz": 2.62}, "O6": {"Vzz_1e21_V_per_m2": 13.1, "asymmetry": 0.12, "isotope": "17O", "quadrupole_coupling_size_MHz": 8.09, "highest_NQR_line_MHz": 2.42}, "O7": {"Vzz_1e21_V_per_m2": -5.07, "asymmetry": 0.31, "isotope": "17O", "quadrupole_coupling_size_MHz": 3.14, "highest_NQR_line_MHz": 0.925}, "O8": {"Vzz_1e21_V_per_m2": -6.18, "asymmetry": 0.48, "isotope": "17O", "quadrupole_coupling_size_MHz": 3.82, "highest_NQR_line_MHz": 1.1}, "O9": {"Vzz_1e21_V_per_m2": 13.0, "asymmetry": 0.07, "isotope": "17O", "quadrupole_coupling_size_MHz": 8.05, "highest_NQR_line_MHz": 2.41}}}, "ground_state": {"method": "r²SCAN", "program": "dft", "energy_above_hull_meV_per_atom": 0, "magnetic_order": "none"}, "notes_on_the_results": {"notes": ["By Löwdin's projections, Bi1's p orbital along the axis of Vzz holds 0.60 electrons, and the two across it 0.51 each on average; Bi2's p orbital along the axis of Vzz holds 0.63 electrons, and the two across it 0.50 each on average; Bi3's p orbital along the axis of Vzz holds 0.66 electrons, and the two across it 0.50 each on average. These counts move charge from anions to cations, so they compare only between sites with like neighbours, and to about 0.03 electron. In our tests an imbalance of under 0.2 electron followed the gradient poorly.", "Where the asymmetry is near 1, Vzz's sign and axis say little.", "The remaining notes are on the crystal's structure and ground state.", "Without spin–orbit coupling, a wide gap in r²SCAN of an oxide of Bi is typically within about 10% of the measured edge of absorption."]}, "run_times": {"this_property": ["r²SCAN single point with electric field gradients (25 atoms, 120 k-points, 800 eV cutoff): 56 s on 16 vCPUs (AMD EPYC).", "r²SCAN single point (25 atoms, 120 k-points): 28 s on 16 vCPUs (AMD EPYC).", "Together these used 22 vCPU-minutes."]}}